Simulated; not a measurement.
{"formula": "RaRh4O8", "space_group": "R-3m", "property": "band gap", "method": {"name": "HSE06, without phonons or spin–orbit coupling, but for the values that name the coupling", "program": "dft", "known_error": "In our tests HSE06 closed several narrow gaps, of up to 0.3 eV, and an optical one of 0.75 eV. A zero can also be false where the real crystal has a lower symmetry."}, "notes": ["The calculation keeps the crystal's symmetry, so it could miss a gap that needs orbitals or charges to order, or atoms to pair.", "The remaining notes are on the crystal's structure and ground state.", "Nearly all the compounds of Ra from which the hull is built are copies of like elements' compounds, so a missing competing phase is likelier than usual."], "structure": {"cell": {"a": 6.135, "c": 18.862}, "sites": [["Ra", "3a", 0, 0, 0], ["Rh", "3b", 0, 0, 0.5], ["Rh", "9d", 0.5, 0, 0.5], ["O", "6c", 0, 0, 0.2155], ["O", "18h", 0.1658, 0.8342, 0.5524]], "relaxed_in": "r²SCAN", "starting_structure": "a guess, made by putting other elements into another crystal's structure, with its cell estimated from like compounds, by learned potentials and a fit to DFT's volumes"}, "values": {"band_gap_eV": 0.0, "band_gap_with_spin_orbit_eV": 0.0}, "ground_state": {"method": "r²SCAN", "program": "dft", "energy_above_hull_meV_per_atom": 57, "band_gap_eV": 0.0, "band_gap_with_spin_orbit_eV": 0.0, "magnetic_order": "none"}, "notes_on_the_results": {"notes": ["When HSE06 is made self-consistent with spin–orbit coupling, there is still no gap."]}, "run_times": {"this_property": ["HSE06 single point with band energies (13 atoms, 108 k-points, bands at 5 k-points): 42 s on 32 vCPUs (Intel Xeon).", "HSE06 single point (13 atoms, 108 k-points): 48 s on 16 vCPUs (Intel Xeon).", "r²SCAN+SOC single point with band energies (13 atoms, 196 k-points, with a search for the band edges over many further k-points): 4.6 min on 16 vCPUs (Intel Xeon).", "HSE06+SOC single point with band energies (13 atoms, 108 k-points, bands at 2 k-points): 79 min on 32 vCPUs (Intel Xeon).", "Together these used 44 vCPU-hours."]}}